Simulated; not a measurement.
{"formula": "SrCeBr6", "space_group": "C2/c", "property": "one free layer's structure and bands, and the energy to peel it off the crystal", "method": {"name": "r²SCAN+rVV10, with HSE06 for the gap that is marked so", "program": "dft", "known_error": "In our tests its exfoliation energies lay within the wide scatter of measurements for three crystals and 35% under the one measurement for a fourth, the gaps of 11 monolayers were on average a fifth narrower than tunnelling spectra give on a substrate (which itself narrows them), and the ionisation energies of three dichalcogenides were within 0.15 eV of the usual values on a substrate, so that with the narrow gaps their affinities came out 0.4 to 0.6 eV too large, while wide-gap BN's ionisation energy was 1.5 eV too small. Those tests were all without HSE06."}, "notes": ["Here k is in the reciprocal vectors of the layer's cell.", "The layer's values leave out spin–orbit coupling.", "The shortest contact between the crystal's layers is Br–Br.", "The layer was relaxed with about 14 Å of vacuum between its images, keeping its symmetry, and wasn't tested for distortions or unstable vibrations. Its cell is converged to about 0.3% by its stress, with any steps made between relaxations in fixed cells.", "The space group and the ground state are the bulk crystal's, as are the sizes of the errors in the later notes, though their warnings about the method hold for the layer too.", "The remaining notes are on the crystal's structure and ground state.", "r²SCAN leaves the 4f electron of trivalent Ce at the Fermi level, which can make an insulator a metal. A partly filled 4f shell has several states in r²SCAN, and a calculation can end in one that is up to 0.1 eV per atom above the lowest.", "The gap of a halide in r²SCAN+rVV10 is typically 25 to 35% too narrow, by our tests."], "caution": "Some of these results are doubtful; see the notes after them.", "values": {"exfoliation_energy_meV_per_Å2": 9.3, "exfoliation_energy_meV_per_atom": 56, "layer_band_gap_eV": 1.61, "layer_gap_is_direct": null, "layer_least_direct_gap_eV": 1.61, "layer_least_direct_gap_at": "k = (0.5, −0.5)", "layer_band_gap_hse06_eV": 2.84, "layer_ionisation_energy_eV": 7.9, "layer_electron_affinity_eV": 6.29, "layer_magnetic_order": "none", "layer_thickness_between_outermost_nuclei_Å": 3.21, "layer_strain_when_freed_percent": {"least": -0.7, "greatest": 1.1}, "layer_spacing_in_the_crystal_Å": 6.22, "shortest_contact_between_layers_Å": 3.82}, "structure": {"free_layer": {"layer_group_in_its_standard_setting": "c211", "cell": {"a": 7.481, "b": 7.481, "gamma": 119.85}, "columns": ["element", "x", "y", "height_Å"], "atoms": [["Sr", 0.0022, 0.9978, 0.0], ["Ce", 0.6685, 0.3315, 0.0], ["Br", 0.9707, 0.3259, -1.603], ["Br", 0.3617, 0.0292, -1.602], ["Br", 0.6734, 0.6395, -1.598], ["Br", 0.3605, 0.3266, 1.598], ["Br", 0.9708, 0.6383, 1.602], ["Br", 0.6741, 0.0293, 1.603]], "relaxed_in": "r²SCAN+rVV10"}, "bulk_crystal": {"cell": {"a": 7.548, "b": 12.803, "c": 12.705, "beta": 101.76}, "sites": [["Sr", "4e", 0, 0.0812, 0.25], ["Ce", "4e", 0, 0.417, 0.25], ["Br", "8f", 0.108, 0.2627, 0.1217], ["Br", "8f", 0.1121, 0.4261, 0.627], ["Br", "8f", 0.1518, 0.0835, 0.6204]], "relaxed_in": "r²SCAN+rVV10", "starting_structure": "a guess, made by putting other elements into another crystal's structure, and relaxing or resizing it with learned potentials"}}, "ground_state": {"method": "r²SCAN+rVV10", "program": "dft", "energy_above_hull_meV_per_atom": 42, "magnetic_order": "none"}, "notes_on_the_results": {"notes": ["The layer's gap comes out indirect, with its valence top at k = (0.5, −0.5) and its conduction bottom at k = (0.5, 0), but by under 0.1 eV, too little for the method to settle.", "In HSE06, by the DFT code, at the same positions and without spin–orbit coupling, the layer's gap is 2.84 eV, direct or nearly so. The crystal's gap in HSE06 is 2.57 eV.", "The remaining notes are on the crystal's structure and ground state.", "Its Ce comes out tetravalent, with no moment, which is doubtful in a compound without N, O, F or Cl: in our tests Ce was trivalent in all 30 such compounds that had a gap and a measured structure, though most of their formulas ask for that. So the real crystal, if it exists, may have moments on Ce, and then a narrower gap or none, whatever the method's usual error."]}, "run_times": {"this_property": ["r²SCAN+rVV10 single point, 3 runs: from 10 s to 26 s (both of those: 8 atoms, 9 k-points, cell with vacuum) on 4 vCPUs, summing to 48 s.", "r²SCAN+rVV10 single point, 11 runs (16 atoms, 3×3×3 k-mesh): 6 to 11 s each on 16 vCPUs, summing to 94 s.", "r²SCAN+rVV10 relaxation in a fixed cell, 4 runs (8 atoms, 9 k-points, cell with vacuum, 4 steps): 15 to 42 s each on 4 vCPUs, summing to 2.2 min.", "r²SCAN+rVV10 single point with band energies, 2 runs (8 atoms, 9 k-points, cell with vacuum): 15 s (bands at 59 k-points) and 19 s (bands at 56 k-points) on 16 vCPUs (AMD EPYC).", "HSE06 single point with band energies, 2 runs (bands at 4 k-points): 3.7 min (8 atoms, 12 k-points, cell with vacuum) and 4.8 min (16 atoms, 30 k-points) on 32 vCPUs (Intel Xeon).", "Together these used 5.3 vCPU-hours."]}}